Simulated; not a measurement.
{"formula": "KLi2CuF8", "space_group": "P-1", "property": "effective masses", "method": {"name": "r²SCAN without spin–orbit coupling or phonons, as the bare bands' conductivity masses, averaged over each edge's carriers at 300 K", "program": "The DFT code and BoltzTraP2 26.3.1"}, "notes": ["A carrier's mass is the harmonic mean over directions.", "The distance to the next band is the least at one k-point, among the states within 0.1 eV of the edge.", "The moments are held in their order, which a real crystal may have lost at 300 K. Another order, even of nearly the same energy, can halve or double a heavy mass.", "Values are capped at 50 mₑ. A heavier mass is only rough, and the interpolation's noise can make it far too light.", "The remaining notes are on the crystal's structure and ground state.", "r²SCAN can choose the wrong magnetic order, or give one to a crystal that really has none."], "caution": "Some of these results are doubtful; see the notes after them.", "structure": {"cell": {"a": 4.791, "b": 4.901, "c": 6.919, "alpha": 86.4, "beta": 66.35, "gamma": 78.86}, "sites": [["K", "1a", 0, 0, 0], ["Li", "2i", 0.6308, 0.5491, 0.6492], ["Cu", "1b", 0, 0, 0.5], ["F", "2i", 0.0303, 0.2833, 0.6371], ["F", "2i", 0.2804, 0.1072, 0.2653], ["F", "2i", 0.3137, 0.7479, 0.5551], ["F", "2i", 0.365, 0.4816, 0.9276]], "relaxed_in": "r²SCAN", "starting_structure": "a calculated one from the Alexandria database"}, "values": {"electron_mass_mₑ": 20, "electron_masses_by_direction_mₑ": {"along [11−1]": 6.6, "at 12° from [101]": "over 50", "at 27° from [1−1−1]": "over 50"}, "electron_density_of_states_mass_mₑ": 20, "effective_density_of_conduction_states_at_300_K_per_cm3": 2.2e+21, "distance_to_the_next_conduction_band_of_its_spin_eV": 0.56, "hole_mass_mₑ": "over 50", "hole_masses_by_direction_mₑ": {"along [1−11]": 21, "at 25° from [110]": "over 50", "at 10° from [1−1−1]": "over 50"}, "hole_density_of_states_mass_mₑ": 23, "effective_density_of_valence_states_at_300_K_per_cm3": 2.8e+21, "distance_to_the_next_valence_band_of_its_spin_eV": 0.09}, "ground_state": {"method": "r²SCAN", "program": "dft", "energy_above_hull_meV_per_atom": 65, "magnetic_order": "antiferromagnetic"}, "notes_on_the_results": {"notes": ["Electrons: 6.60 mₑ along [11−1], 600 at 12° from [101] and 1900 at 27° from [1−1−1], with a harmonic mean of 19.5. Their density-of-states mass, with all bands and valleys, is 19.9 mₑ. At the edge's own wavevector, the next band of its spin lies 0.60 eV higher. Among the states within 0.1 eV of the edge, that vertical distance falls to about 0.56 eV.", "Holes: 21.3 mₑ along [1−11], 300 at 25° from [110] and 360 at 10° from [1−1−1], with a harmonic mean of 57. Their density-of-states mass, with all bands and valleys, is 23.3 mₑ. At the edge's own wavevector, the next band of its spin lies 0.15 eV lower. Among the states within 0.1 eV of the edge, that vertical distance falls to about 0.09 eV.", "HSE06 puts a band edge in another valley, so the masses may differ from these.", "The gap of these bands, 0.49 eV, is well under HSE06's, 1.75, but HSE06 can overstate the gaps of such compounds, so either may be the nearer.", "The real crystal may be a metal, without these band edges.", "The magnetic cell is twice as large as the crystal's primitive cell. That folds the bands, so the next band can be the same one, brought from another wavevector.", "The remaining notes are on the crystal's structure and ground state.", "The crystal's relaxation moved far from the starting structure.", "Without a U, the gap in r²SCAN of a compound with moments on an open d shell can be several times too narrow."], "on_the_method": {"known_error": "We have no test on magnets or on bands as narrow as its electrons' and holes', whose masses depend strongly on the functional, and whose real carriers often hop as small polarons."}}, "run_times": {"this_property": ["r²SCAN single point with band energies, 5 runs (24 atoms, 150 k-points, spin-polarised): from 23 s (bands at 113 k-points) to 2.0 min (bands at 320 k-points) on 16 vCPUs, summing to 4.2 min.", "BoltzTraP2, band interpolation and Boltzmann transport (24 atoms, 12 bands, 362 irreducible k-points): 7 s on 4 vCPUs (AMD EPYC).", "Together these used 68 vCPU-minutes."]}}